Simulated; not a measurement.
{"formula": "YCuSnS3", "space_group": "Ama2", "property": "infrared spectrum", "method": {"name": "r²SCAN, from the harmonic vibrations at Γ and the Born charges", "program": "our DFT code", "known_error": "In our tests of r²SCAN on 200 measured infrared and Raman lines of 41 crystals, half of the frequencies were within 1.6% and nine in ten within 7%, soft ones worst, but no intensity was compared with a measurement."}, "notes": ["By symmetry, the optical modes are 7A2, seen in Raman spectra alone; and 9A1 + 7B1 + 10B2, seen in both Raman and infrared spectra.", "Only a few kinds of bond are examined in naming a mode's motion, so it may also stretch others.", "The lines are at their harmonic, transverse frequencies. Stability away from Γ wasn't calculated. Intensities are areas, averaged over directions and for a mole of the formula as it's written. A relative one has the largest as 100, and is null where symmetry forbids the line. Brackets give the direction of the field that is absorbed. Only the main shares of the kinetic energy are given.", "The values leave out spin–orbit coupling.", "The remaining notes are on the crystal's structure and ground state.", "r²SCAN puts Cu's and Ag's filled d levels too high, so such a compound's gap is typically 0.6 to 1.1 eV too narrow, and can close."], "caution": "Some of these results are doubtful; see the notes after them.", "structure": {"cell": {"a": 10.291, "b": 12.866, "c": 4.001}, "sites": [["Y", "4a", 0, 0, 0], ["Cu", "4b", 0.25, 0.0261, 0.4711], ["Sn", "4b", 0.25, 0.2435, 0.8345], ["S", "4b", 0.25, 0.4235, 0.4895], ["S", "8c", 0.0695, 0.1345, 0.5022]], "relaxed_in": "r²SCAN", "starting_structure": "a calculated one from the Alexandria database"}, "values": {"infrared_active_lines": 26, "strongest_line_cm-1": 208, "its_intensity_km_per_mol": 759, "total_intensity_km_per_mol": 2902, "highest_polar_longitudinal_frequency_cm-1": 313, "lines": [{"frequency_cm-1": 59, "symmetry": "A2", "relative_intensity": null, "raman_active": true, "kinetic_energy": "Sn 63%, Y 18%, S 17%"}, {"frequency_cm-1": 60, "symmetry": "B2 (∥ b)", "relative_intensity": 0, "raman_active": true, "kinetic_energy": "Sn 61%, Cu 28%"}, {"frequency_cm-1": 62, "symmetry": "B1 (∥ a)", "relative_intensity": 3, "raman_active": true, "kinetic_energy": "Sn 42%, Y 33%, S 16%"}, {"frequency_cm-1": 63, "symmetry": "A1 (∥ c)", "relative_intensity": 0, "raman_active": true, "kinetic_energy": "Cu 61%, Sn 28%"}, {"frequency_cm-1": 73, "symmetry": "B2 (∥ b)", "relative_intensity": 0, "raman_active": true, "kinetic_energy": "Cu 63%, Sn 31%"}, {"frequency_cm-1": 78, "symmetry": "A1 (∥ c)", "relative_intensity": 2, "raman_active": true, "kinetic_energy": "Sn 54%, Cu 33%"}, {"frequency_cm-1": 89, "symmetry": "A2", "relative_intensity": null, "raman_active": true, "kinetic_energy": "Y 49%, S 26%, Sn 16%"}, {"frequency_cm-1": 91, "symmetry": "B2 (∥ b)", "relative_intensity": 14, "raman_active": true, "kinetic_energy": "Cu 50%, Sn 27%, S 19%"}, {"frequency_cm-1": 97, "symmetry": "A1 (∥ c)", "relative_intensity": 0, "raman_active": true, "kinetic_energy": "Sn 61%, Cu 26%"}, {"frequency_cm-1": 98, "symmetry": "A1 (∥ c)", "relative_intensity": 0, "raman_active": true, "kinetic_energy": "Y 37%, Cu 32%, S 17%"}, {"frequency_cm-1": 109, "symmetry": "A2", "relative_intensity": null, "raman_active": true, "kinetic_energy": "Cu 69%"}, {"frequency_cm-1": 111, "symmetry": "B1 (∥ a)", "relative_intensity": 15, "raman_active": true, "kinetic_energy": "Y 36%, Cu 27%, S 21%"}, {"frequency_cm-1": 125, "symmetry": "B1 (∥ a)", "relative_intensity": 0, "raman_active": true, "kinetic_energy": "Y 48%, S 25%, Cu 20%"}, {"frequency_cm-1": 129, "symmetry": "B2 (∥ b)", "relative_intensity": 18, "raman_active": true, "kinetic_energy": "Sn 37%, Y 33%, S 21%"}, {"frequency_cm-1": 167, "symmetry": "B2 (∥ b)", "relative_intensity": 4, "raman_active": true, "kinetic_energy": "Y 83%"}, {"frequency_cm-1": 198, "symmetry": "B1 (∥ a)", "relative_intensity": 88, "raman_active": true, "kinetic_energy": "S 62%, Y 25%"}, {"frequency_cm-1": 208, "symmetry": "A1 (∥ c)", "relative_intensity": 100, "raman_active": true, "kinetic_energy": "S 68%, Y 28%"}, {"frequency_cm-1": 209, "symmetry": "A2", "relative_intensity": null, "raman_active": true, "kinetic_energy": "S 72%, Y 26%"}, {"frequency_cm-1": 214, "symmetry": "B2 (∥ b)", "relative_intensity": 7, "raman_active": true, "kinetic_energy": "S 82%", "motion": "stretches Cu–S"}, {"frequency_cm-1": 218, "symmetry": "B2 (∥ b)", "relative_intensity": 47, "raman_active": true, "kinetic_energy": "S 87%"}, {"frequency_cm-1": 219, "symmetry": "A1 (∥ c)", "relative_intensity": 0, "raman_active": true, "kinetic_energy": "S 88%", "motion": "stretches Cu–S"}, {"frequency_cm-1": 222, "symmetry": "B1 (∥ a)", "relative_intensity": 12, "raman_active": true, "kinetic_energy": "S 98%"}, {"frequency_cm-1": 235, "symmetry": "A1 (∥ c)", "relative_intensity": 0, "raman_active": true, "kinetic_energy": "S 83%, Cu 17%", "motion": "stretches Cu–S"}, {"frequency_cm-1": 238, "symmetry": "B1 (∥ a)", "relative_intensity": 6, "raman_active": true, "kinetic_energy": "S 67%, Y 24%"}, {"frequency_cm-1": 240, "symmetry": "B2 (∥ b)", "relative_intensity": 26, "raman_active": true, "kinetic_energy": "S 72%, Y 17%", "motion": "stretches Cu–S"}, {"frequency_cm-1": 242, "symmetry": "A2", "relative_intensity": null, "raman_active": true, "kinetic_energy": "S 95%"}, {"frequency_cm-1": 252, "symmetry": "A2", "relative_intensity": null, "raman_active": true, "kinetic_energy": "S 82%, Cu 16%", "motion": "stretches Cu–S"}, {"frequency_cm-1": 264, "symmetry": "B1 (∥ a)", "relative_intensity": 16, "raman_active": true, "kinetic_energy": "S 85%"}, {"frequency_cm-1": 269, "symmetry": "B2 (∥ b)", "relative_intensity": 0, "raman_active": true, "kinetic_energy": "S 91%", "motion": "stretches Cu–S"}, {"frequency_cm-1": 271, "symmetry": "A1 (∥ c)", "relative_intensity": 4, "raman_active": true, "kinetic_energy": "S 93%", "motion": "stretches Cu–S"}, {"frequency_cm-1": 286, "symmetry": "B2 (∥ b)", "relative_intensity": 12, "raman_active": true, "kinetic_energy": "S 78%, Y 17%"}, {"frequency_cm-1": 292, "symmetry": "A1 (∥ c)", "relative_intensity": 7, "raman_active": true, "kinetic_energy": "S 98%"}, {"frequency_cm-1": 300, "symmetry": "A2", "relative_intensity": null, "raman_active": true, "kinetic_energy": "S 98%"}]}, "ground_state": {"method": "r²SCAN", "program": "our DFT code", "energy_above_hull_meV_per_atom": 28, "magnetic_order": "none"}, "repeats": [{"of": "the infrared spectrum", "report": ["Where the record gives no value, any figure that this repeat has for it isn't a value either.", "The force constants were calculated again, by displacements in VASP with r²SCAN, on the first calculation's structure, with no atom relaxed again. The highest mode lies at 301 cm⁻¹. The line at 208 cm⁻¹ moves to 207. The strengths rest on Born charges from finite fields in VASP with r²SCAN. The strongest line, at 207 cm⁻¹ and of symmetry A1, has 752 km/mol for each formula unit. All the infrared modes together have 2887, or 21.80 km/mol for each Å³. The strongest has 26% of the whole spectrum's strength. The next, at 198 cm⁻¹, is 87% as strong as the strongest, so a small error could make them change places."]}], "notes_on_the_results": {"notes": ["The second strongest line, at 198 cm⁻¹, is 88% as strong as the strongest, so a small error could make them change places.", "The Born charges, as means over directions and each element's atoms, are 3.99 for Y, 0.36 for Cu, 3.45 for Sn and −2.60 for S. A line's dipole needn't follow from the mean Born charges, since their principal values run from 2.96 to 4.75 for Y, from 0.09 to 0.68 for Cu, from 2.77 to 4.51 for Sn and from −3.71 to −1.58 for S."]}, "run_times": {"this_property": ["Our DFT code, r²SCAN DFPT Γ-point phonons, permittivity and Born charges with their ground state (12 atoms, 81 k-points, further k-points of its own for the field's response): 1.9 min on 16 vCPUs (Intel Xeon)."]}}